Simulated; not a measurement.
{"formula": "HgZnS2", "space_group": "Pnma", "property": "band gap", "method": {"name": "HSE06, without phonons or spin–orbit coupling, but for the values that name the coupling", "program": "dft", "known_error": "In our tests on 150 semiconductors to which it gave 1 to 4 eV, HSE06 missed the measured gap by 0.3 eV on average, and was up to about 1 eV too narrow in ionic ones."}, "notes": ["The change that spin–orbit coupling makes to the gap is from HSE06 made self-consistent with it."], "caution": "The crystal's structure or ground state is in some doubt; see the notes after the results.", "values": {"band_gap_eV": 1.81, "gap_type": "direct", "valence_top_at": "Γ", "conduction_bottom_at": "Γ", "least_direct_gap_eV": 1.81, "band_gap_with_spin_orbit_eV": 1.81, "least_direct_gap_with_spin_orbit_eV": 1.81}, "structure": {"cell": {"a": 6.487, "b": 3.825, "c": 14.087}, "sites": [["Hg", "4c", 0.1294, 0.25, 0.1201], ["Zn", "4c", 0.3162, 0.25, 0.8454], ["S", "4c", 0.1682, 0.25, 0.692], ["S", "4c", 0.2722, 0.25, 0.431]], "relaxed_in": "r²SCAN+rVV10", "starting_structure": "a calculated one from the Alexandria database"}, "ground_state": {"method": "r²SCAN+rVV10", "program": "dft", "energy_above_hull_meV_per_atom": 81, "band_gap_eV": 1.18, "band_gap_with_spin_orbit_eV": 1.18, "magnetic_order": "none"}, "notes_on_the_results": {"notes": ["The remaining notes are on the crystal's structure and ground state.", "Another structure of this formula, one built by analogy in space group P-4m2, lies 44 meV per atom below the crystal."]}, "run_times": {"this_property": ["HSE06 single point (16 atoms, 64 k-points): 35 s on 32 vCPUs (Intel Xeon).", "HSE06 single point (16 atoms, 18 k-points): 7 s on 16 vCPUs (AMD EPYC).", "HSE06+SOC single point (16 atoms, 18 k-points): 79 s on 16 vCPUs (Intel Xeon).", "Together these used 42 vCPU-minutes."]}}